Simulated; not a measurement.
{"formula": "SrBiO3", "space_group": "R3", "property": "electric field gradients and quadrupole couplings", "method": {"name": "r²SCAN", "program": "dft", "known_error": "In our tests on 74 crystals, 83 quadrupole couplings of various elements lay typically 10% from the measured ones, and within 25% four times in five, though small ones can be far off."}, "notes": ["The gradients are for atoms at rest. Vzz is the tensor's principal value of largest size. A coupling is the size of eQVzz/h, for the isotope's tabulated quadrupole moment Q (Stone, IAEA, INDC(NDS)-0833, 2021, and for Bi arXiv:2503.19488). A site's number counts its element's sites in the structure's order. The gradients are calculated with harder PAW data than usual, which can change the gradients at elements other than Bi by about a tenth.", "Spin–orbit coupling is left out, which can move the gradients at and beside Bi. In our tests it moved some heavy elements' by next to nothing, and Bi's in Bi₂Se₃ by over half.", "The remaining notes are on the crystal's structure and ground state.", "The gap in r²SCAN is typically 20 to 30% too narrow, by our tests."], "structure": {"cell": {"a": 6.001, "c": 15.801}, "sites": [["Sr", "3a", 0, 0, 0], ["Sr", "3a", 0, 0, 0.2686], ["Bi", "3a", 0, 0, 0.4842], ["Bi", "3a", 0, 0, 0.7834], ["O", "9b", 0.0628, 0.388, 0.066], ["O", "9b", 0.068, 0.7305, 0.55]], "relaxed_in": "r²SCAN", "starting_structure": "a calculated one from the Alexandria database"}, "values": {"sites": {"Sr1": {"Vzz_1e21_V_per_m2": 1.82, "asymmetry": 0.0, "isotope": "87Sr", "quadrupole_coupling_size_MHz": 13.4, "highest_NQR_line_MHz": 2.24}, "Sr2": {"Vzz_1e21_V_per_m2": 2.11, "asymmetry": 0.0, "isotope": "87Sr", "quadrupole_coupling_size_MHz": 15.5, "highest_NQR_line_MHz": 2.59}, "Bi1": {"Vzz_1e21_V_per_m2": 4.98, "asymmetry": 0.0, "Vzz_axis": "along c", "isotope": "209Bi", "quadrupole_coupling_size_MHz": 50.8, "highest_NQR_line_MHz": 8.47}, "Bi2": {"Vzz_1e21_V_per_m2": 6.27, "asymmetry": 0.0, "Vzz_axis": "along c", "isotope": "209Bi", "quadrupole_coupling_size_MHz": 64.0, "highest_NQR_line_MHz": 10.7}, "O1": {"Vzz_1e21_V_per_m2": 7.74, "asymmetry": 0.35, "isotope": "17O", "quadrupole_coupling_size_MHz": 4.79, "highest_NQR_line_MHz": 1.4}, "O2": {"Vzz_1e21_V_per_m2": 9.7, "asymmetry": 0.36, "isotope": "17O", "quadrupole_coupling_size_MHz": 6.0, "highest_NQR_line_MHz": 1.76}}}, "ground_state": {"method": "r²SCAN", "program": "dft", "energy_above_hull_meV_per_atom": 39, "magnetic_order": "none"}, "notes_on_the_results": {"notes": ["By Löwdin's projections, Bi1's p orbital along the axis of Vzz holds 0.56 electrons, and the two across it 0.57 each on average; Bi2's p orbital along the axis of Vzz holds 0.52 electrons, and the two across it 0.53 each on average. These counts move charge from anions to cations, so they compare only between sites with like neighbours, and to about 0.03 electron. In our tests an imbalance of under 0.2 electron followed the gradient poorly.", "The remaining notes are on the crystal's structure and ground state.", "The crystal lies 39 meV per atom above another structure of this formula, a measured one (COD 1008815) in space group P2_1/c."]}, "run_times": {"this_property": ["r²SCAN single point with electric field gradients (10 atoms, 6×6×6 k-mesh, 800 eV cutoff): 26 s on 4 vCPUs (AMD EPYC).", "r²SCAN single point (10 atoms, 6×6×6 k-mesh): 8 s on 4 vCPUs (AMD EPYC).", "Together these used 2.3 vCPU-minutes."]}}